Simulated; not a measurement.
{"formula": "BiSc6Se2S3", "space_group": "C2/m", "property": "Bader charges", "method": {"name": "r²SCAN, with Bader's analysis of the density", "program": "our DFT code", "known_error": "In our tests on over 100 crystals, our DFT code's and VASP's mean charges of an element differed by 0.01 e in the median, and by about 0.3 e at most, in perchlorates, where our DFT code's match a calculation with all the electrons."}, "notes": ["Sites are numbered by element in the order of the structure's list, and are given only where an element's atoms differ by 0.05 e or more.", "A Bader charge is not an oxidation state: in a salt it's usually smaller, and in an alloy it also counts how the atoms share the space.", "Our own script averages the atoms' charges, and gives any maximum of the density on a bond between two like atoms of a non-metal or metalloid to those atoms.", "Electrons between the atoms, as in an electride, count as an atom's unless the density has a maximum there.", "The values leave out spin–orbit coupling."], "structure": {"cell": {"a": 16.826, "b": 3.802, "c": 7.757, "beta": 104.45}, "sites": [["Bi", "2a", 0, 0, 0], ["Sc", "4i", 0.1615, 0, 0.596], ["Sc", "4i", 0.1773, 0, 0.0663], ["Sc", "4i", 0.4936, 0, 0.2775], ["Se", "4i", 0.3318, 0, 0.6663], ["S", "2c", 0, 0, 0.5], ["S", "4i", 0.3341, 0, 0.1719]], "relaxed_in": "r²SCAN", "starting_structure": "a calculated one from the Alexandria database"}, "values": {"mean_charges_e": {"Bi": -1.46, "Sc": 1.59, "Se": -1.45, "S": -1.73}, "charges_of_unlike_sites_e": {"Sc1": 1.63, "Sc2": 1.59, "Sc3": 1.56}, "mean_basin_volumes_Å3": {"Bi": 35.3, "Sc": 11.4, "Se": 29.9, "S": 25.6}}, "ground_state": {"method": "r²SCAN", "program": "our DFT code", "energy_above_hull_meV_per_atom": 77, "magnetic_order": "none"}, "run_times": {"this_property": ["Our DFT code, r²SCAN single point with Bader charges (12 atoms, 450 k-points): 18 s on 16 vCPUs (AMD EPYC)."]}}